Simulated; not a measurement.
{"formula": "BaY3F11", "space_group": "P-1", "property": "Bader charges", "method": {"name": "r²SCAN, with Bader's analysis of the density", "program": "our DFT code", "known_error": "In our tests on over 100 crystals, our DFT code's and VASP's mean charges of an element differed by 0.01 e in the median, and by about 0.3 e at most, in perchlorates, where our DFT code's match a calculation with all the electrons."}, "notes": ["A Bader charge is not an oxidation state: in a salt it's usually smaller, and in an alloy it also counts how the atoms share the space.", "Our own script averages the atoms' charges, and gives any maximum of the density on a bond between two like atoms of a non-metal or metalloid to those atoms.", "The remaining notes are on the crystal's structure and ground state.", "The gap of a halide in r²SCAN is typically 25 to 35% too narrow, by our tests."], "values": {"mean_charges_e": {"Ba": 1.74, "Y": 2.42, "F": -0.82}, "mean_basin_volumes_Å3": {"Ba": 22.0, "Y": 11.9, "F": 13.2}}, "structure": {"cell": {"a": 7.677, "b": 8.075, "c": 8.125, "alpha": 80.97, "beta": 64.31, "gamma": 63.5}, "sites": [["Ba", "2i", 0.1884, 0.2525, 0.3407], ["Y", "2i", 0.2273, 0.2475, 0.7979], ["Y", "2i", 0.2702, 0.7682, 0.7079], ["Y", "2i", 0.3117, 0.7439, 0.1514], ["F", "2i", 0.0517, 0.6219, 0.3026], ["F", "2i", 0.0637, 0.0354, 0.2435], ["F", "2i", 0.0697, 0.7931, 0.0206], ["F", "2i", 0.1287, 0.5569, 0.792], ["F", "2i", 0.2267, 0.7151, 0.4657], ["F", "2i", 0.2696, 0.0414, 0.6142], ["F", "2i", 0.3236, 0.316, 0.9948], ["F", "2i", 0.3515, 0.916, 0.8903], ["F", "2i", 0.3972, 0.3121, 0.5042], ["F", "2i", 0.4264, 0.8957, 0.2651], ["F", "2i", 0.4878, 0.5654, 0.8441]], "relaxed_in": "r²SCAN", "starting_structure": "a calculated one from the Materials Project"}, "ground_state": {"method": "r²SCAN", "program": "our DFT code", "energy_above_hull_meV_per_atom": 48, "magnetic_order": "none"}, "run_times": {"this_property": ["Our DFT code, r²SCAN single point with Bader charges (30 atoms, 120 k-points): 26 s on 16 vCPUs (AMD EPYC)."]}}